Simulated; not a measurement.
{"formula": "UCI", "space_group": "C2/m", "property": "band gap", "method": {"name": "HSE06, without phonons or spin–orbit coupling", "program": "dft", "known_error": "We have no test on such magnets, and in our tests on four magnetic dioxides of actinides HSE06 missed the measured gap by 0.3 eV on average."}, "notes": ["HSE06's band edges were sought on its k-mesh, at points where the ground state's bands lie at or near their edges, and where its own levels pointed to a narrower gap. So a place that symmetry doesn't fix is usually taken from those bands, and is only rough.", "HSE06 with spin–orbit coupling isn't set up here for magnets.", "Spin–orbit coupling, which is left out, splits a partly filled f shell, and may change this gap markedly.", "Coordinates of k are in the reciprocal axes of the conventional cell.", "The remaining notes are on the crystal's structure and ground state.", "A partly filled 5f shell has several states in r²SCAN, and a calculation can end in one that is up to 0.1 eV per atom above the lowest, with another gap and another ranking of the magnetic orders. In our tests, r²SCAN's volumes for metals with moments on uranium ran from 4% too small to 7% too large.", "DFT can miss strong correlation in the 5f bands of uranium, so the real states at the Fermi level may be quite different.", "Without a U, r²SCAN+rVV10 can turn an insulating oxide or halide with moments into a metal.", "r²SCAN+rVV10 can give a metal moments that are too large, or that the real one lacks, and can choose the wrong order."], "caution": "The crystal's structure or ground state is in some doubt; see the notes after the results.", "structure": {"cell": {"a": 7.316, "b": 3.786, "c": 10.546, "beta": 93.17}, "sites": [["U", "4i", 0.1454, 0, 0.127], ["C", "4i", 0.4199, 0, 0.0335], ["I", "4i", 0.1683, 0, 0.6647]], "relaxed_in": "r²SCAN+rVV10", "starting_structure": "a calculated one from the Alexandria database"}, "values": {"band_gap_eV": 0.17, "gap_type": "indirect", "valence_top_at": "near k = (0.61, 0.18, 0.05)", "conduction_bottom_at": "near k = (0.73, 0, 0.29)", "least_direct_gap_eV": 0.39, "least_direct_gap_at": "near k = (0.78, 0, 0.3)", "band_gap_with_spin_orbit_eV": null}, "ground_state": {"method": "r²SCAN+rVV10", "program": "dft", "energy_above_hull_meV_per_atom": 0, "band_gap_eV": 0.0, "band_gap_with_spin_orbit_eV": 0.0, "magnetic_order": "antiferromagnetic"}, "notes_on_the_results": {"notes": ["The remaining notes are on the crystal's structure and ground state.", "The ground state's moments on uranium are the spins alone, without the orbital moments that spin–orbit coupling brings. The real moments on uranium, and their order, may be quite different, and in many such metals they vanish.", "Spin–orbit coupling takes the ground state's density of states at the Fermi level from 0.29 to 0.47 per eV per atom."]}, "run_times": {"this_property": ["HSE06 single point with band energies, 6 runs (6 atoms, 98 k-points, spin-polarised): from 4.8 min (bands at 1 k-point) to 12 min (bands at 11 k-points) on 16 vCPUs (Intel Xeon), summing to 47 min.", "PBEsol+U single point, 2 runs (6 atoms, 24 k-points, spin-polarised): 21 to 51 s each on 4 vCPUs (Intel Xeon).", "PBEsol+U search for the lowest filling of the orbitals (6 atoms, 24 k-points, spin-polarised, light settings): 48 s on 4 vCPUs (Intel Xeon).", "Together these used 13 vCPU-hours."]}}